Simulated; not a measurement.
{"formula": "Zn2Sn2SbP3", "space_group": "C2", "property": "spin–orbit splittings at the band edges", "method": {"name": "r²SCAN with spin–orbit coupling", "program": "dft", "known_error": "In our tests on 11 semiconductors with no atom heavier than tellurium, r²SCAN's split-off energies were typically 5% under the measured ones (in Carrier and Wei, arXiv:cond-mat/0403409), while its gaps are usually too narrow, and its spin splittings have had only one test against measurement (Sakano et al., arXiv:1205.3005)."}, "notes": ["The bands, and so the gap, were made self-consistent with spin–orbit coupling, with no atom moved.", "Coordinates of k are in the reciprocal axes of the conventional cell.", "The remaining notes are on the crystal's structure and ground state.", "Without spin–orbit coupling, a narrow gap in r²SCAN+rVV10 of a compound of Sb, Te, Hg or Tl can be too wide as well as too narrow."], "values": {"r²SCAN_gap_without_the_coupling_eV": 0.7, "r²SCAN_gap_with_the_coupling_eV": 0.64, "valence_top_at": "near k = (0, 0, 0.01)", "conduction_bottom_at": "near k = (0.01, 0, 0)", "valence_split_off_energy_eV": 0.24, "valence_spin_splitting_meV": 13, "valence_spin_splitting_coefficient_α_eV_Å": 0.89, "conduction_spin_splitting_meV": 5, "conduction_spin_splitting_coefficient_α_eV_Å": 0.5}, "structure": {"cell": {"a": 12.957, "b": 5.784, "c": 5.799, "beta": 116.56}, "sites": [["Zn", "4c", 0.1353, 0, 0.8619], ["Sn", "4c", 0.1284, 0.5349, 0.3912], ["Sb", "2a", 0, 0.2332, 0], ["P", "2b", 0, 0.7947, 0.5], ["P", "4c", 0.25, 0.2703, 0.7678]], "relaxed_in": "r²SCAN+rVV10", "starting_structure": "a calculated one from the Open Quantum Materials Database"}, "ground_state": {"method": "r²SCAN+rVV10", "program": "dft", "energy_above_hull_meV_per_atom": 32, "magnetic_order": "none"}, "notes_on_the_results": {"notes": ["Without the coupling, the valence edge at Γ has three levels within 160 meV. With it, the second pair of levels there lies 117 meV lower than the first, and the third 326 meV lower. That fits one threefold level which the crystal field has split, with a split-off energy of 243 meV, though the levels' orbitals weren't examined.", "Without the coupling, the conduction edge isn't a threefold level that lies clear of the other bands, so it gets no split-off energy.", "Spins at the valence edge: the band's two branches lie 13 meV apart. The edge lies 0.013 Å⁻¹ from Γ, where time reversal makes them meet, and 4.0 meV higher than the band there. Near Γ they part by 2αk, with a linear coefficient α of 0.89 eV Å roughly along [1 0 −3], 0.16 roughly along [1 0 2], and 0.10 at right angles to both. The spins keep mostly to one axis, roughly along [1 0 3]. Their component along it makes up 98% of their squared length, with each direction of k weighted by its splitting squared. By the same measure, Rashba's pattern makes up 60%.", "Spins at the conduction edge: the band's two branches lie 5.0 meV apart. The edge lies 0.005 Å⁻¹ from Γ, where time reversal makes them meet, and 1.1 meV lower than the band there. Near Γ they part by 2αk, with a linear coefficient α of 0.50 eV Å along [1 0 −1], 0.25 along [1 0 3], and next to nothing at right angles to both. The spins circle round the point at right angles to k, in Rashba's pattern. Their component along any one axis makes up at most 79% of their squared length, with each direction of k weighted by its splitting squared. By the same measure, Rashba's pattern makes up 90%."]}, "run_times": {"this_property": ["r²SCAN single point, 2 runs (8 atoms): 7 s (48 k-points) and 11 s (200 k-points) on 4 vCPUs (AMD EPYC).", "r²SCAN single point with band energies (8 atoms, 128 k-points, bands at 194 k-points): 10 s on 16 vCPUs (AMD EPYC).", "r²SCAN single point with band energies (8 atoms, 128 k-points, bands at 5 k-points): 9 s on 4 vCPUs (AMD EPYC).", "r²SCAN+SOC single point with band energies (8 atoms, 75 k-points, with a search for the band edges over many further k-points): 31 s on 16 vCPUs (AMD EPYC).", "Together these used 13 vCPU-minutes."]}}